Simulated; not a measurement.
{"formula": "Sr2Rh3CuBi4", "space_group": "P-4m2", "property": "orbital make-up of the electronic states", "method": {"name": "r²SCAN+rVV10, with Löwdin's projections of the states", "program": "our DFT code", "known_error": "In our tests on 61 crystals, our DFT code and VASP agreed within 0.05 eV on a centre and 1 point on a share nine times in ten, but another choice of orbitals often changes a share by 10 to 60% of itself, and typically moves a centre by 0.1 eV, or by 0.3 for an early metal's d and 0.7 for a metal's p."}, "notes": ["Our DFT code projects the states on free atoms' orbitals, made orthogonal by Löwdin's method, and our own script averages over energy, so counts and shares are approximate.", "A shell's centre is the mean energy of the middle 80% of its filled states, over all its element's atoms, and its marks are the means around their 10% and 90% points. Its count includes its share of the bonds, so a formally empty shell has one too.", "Energies are from the Fermi level, and states are counted down to −12 eV, or −17 for Bi 6s and Bi 6p. A shell may have gaps between its marks, so its centre is a mean and needn't be a level. Weight in a distant band can pull a mark far out, and the centre too.", "Densities of states are of both spins, and are converged to about 5%, except beside narrow peaks and in dips. Those at the Fermi level are averaged over about 0.1 eV, so beside a steep edge they take in its tail.", "The rest of the states lies in shells that aren't named, such as most elements' outer s, or in no orbital, as between the atoms. Most metals' empty p shells aren't projected on, so their neighbours' counts and shares take in part of that weight.", "The empty d shell of Sr is projected on for the shares, and not for the counts.", "The d shell of Sr is wide enough to take in part of the neighbours' states, so its weight at the Fermi level can be too high.", "These states are calculated without spin–orbit coupling, which would split Bi 6p."], "structure": {"cell": {"a": 4.754, "c": 10.585}, "sites": [["Sr", "2g", 0, 0.5, 0.2424], ["Rh", "1a", 0, 0, 0], ["Rh", "2g", 0, 0.5, 0.6239], ["Cu", "1b", 0.5, 0.5, 0], ["Bi", "1c", 0.5, 0.5, 0.5], ["Bi", "1d", 0, 0, 0.5], ["Bi", "2g", 0, 0.5, 0.8757]], "relaxed_in": "r²SCAN+rVV10", "starting_structure": "a calculated one from the Alexandria database"}, "values": {"filled_shells": {"Rh 4d": {"electrons_per_atom": 8.6, "centre_eV": -2.11, "lower_mark_eV": -3.9, "upper_mark_eV": -0.7}, "Cu 3d": {"electrons_per_atom": 9.8, "centre_eV": -3.04, "lower_mark_eV": -3.8, "upper_mark_eV": -2.3}, "Bi 6s": {"electrons_per_atom": 1.7, "centre_eV": -11.39, "lower_mark_eV": -12.3, "upper_mark_eV": -6.9}, "Bi 6p": {"electrons_per_atom": 3.6, "centre_eV": -3.28, "lower_mark_eV": -5.1, "upper_mark_eV": -0.6}}, "states_at_the_fermi_level_per_eV_per_atom": 0.61, "mean_states_per_eV_per_atom_in_ranges_from_the_fermi_level": {"−1.5 to 0 eV": 0.77, "−0.3 to 0 eV": 0.67, "0 to 0.3 eV": 0.51, "0 to 1.5 eV": 0.39}, "shares_at_the_fermi_level_percent": {"Rh 4d": 40, "Bi 6p": 33, "Sr 4d": 14, "Bi 6s": 5, "Cu 3d": 2, "the rest": 7}, "states_at_the_fermi_level_per_eV_per_atom_of_its_element": {"Sr 4d": 0.42, "Rh 4d": 0.81, "Cu 3d": 0.15, "Bi 6s": 0.069, "Bi 6p": 0.5}}, "ground_state": {"method": "r²SCAN+rVV10", "program": "our DFT code", "energy_above_hull_meV_per_atom": 78, "magnetic_order": "none"}, "notes_on_the_results": {"notes": ["Within 1.5 eV of the Fermi level the density of states, per eV and atom and averaged over about 0.1 eV, is highest (0.91) at −1.15 eV. Within 1.5 eV of the Fermi level it is lowest (0.28) at +1.25 eV."]}, "run_times": {"this_property": ["Our DFT code, r²SCAN+rVV10 single point with density of states, 2 runs (10 atoms, 256 k-points, 1,372-point k-mesh for the density of states): 36 to 51 s each on 16 vCPUs (AMD EPYC).", "Of these, the runs added for the analysis of the shells (methods run: r²SCAN+rVV10) used 14 vCPU-minutes.", "Of these, the runs added for the analysis of the Fermi level (methods run: r²SCAN+rVV10) used 9.6 vCPU-minutes.", "A calculation may also rest on runs that weren't added for it."]}}